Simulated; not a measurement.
{"material": "amorphous Si₈₁B₁₉ oxynitride with 68% N", "nominal_atomic_percent": {"B": 7.85, "N": 39.92, "O": 18.79, "Si": 33.45}, "how_its_cells_were_made": "The learned potential PET-MAD-S 1.6 cooled 6 melts of about 100 atoms (starting temperature 3700 to 4400 K) at 100 to 120 K/ps, with its pressure corrected to DFT's, to 45% of their starting temperature, and then to 300 K in a few ps. VASP, in r²SCAN+rVV10 without spin, then relaxed each glass's atoms and volume at 0 K. Springs kept the hot anions from pairing. So fast a quench leaves more disorder than a real glass has, and the composition may really crystallise or unmix.", "caution": "Some of these results are doubtful; see the notes after them.", "cells": 6, "density": {"method": "The volume that VASP's r²SCAN+rVV10 gave after the learned potential's quench.", "known_error": "It was 4% from the measured density (root mean square) in 45 oxide glasses and dense films.", "g_per_cm3": 2.7}, "thermal_conductivity": {"method": "Calculated by the harmonic theory of Allen and Feldman, in r²SCAN+rVV10 without spin, by our plane-wave PAW DFT code. That relaxed each cell's atoms again at its volume, to 0.003 eV/Å, and found its force constants by perturbation theory, at 500 eV and Γ. They were interpolated to 4×4×4 wavevectors, with the long-ranged forces of the Born charges. A mode's diffusivity sums its couplings to the others by the heat flux, and we gave that sum's delta function a Gaussian's standard deviation of 1.8 to 2 meV, which is four spacings of the lower half of the modes. The modes have Bose–Einstein statistics, and the structure is frozen at every temperature. Anharmonicity, the long free paths of sound waves, any electrons' heat and a film's interfaces are left out.", "known_error": "It usually reads low, and it failed its check on films. For about 55 bulk oxide glasses at room temperature, it gave a median 0.8 of the measured value, and 0.65 to 1.1 for eight in ten. About a quarter of those were measured as diffusivities, which we multiplied by our own heat capacities. For 19 oxide and nitride films the median was 0.8 too, but that range was 0.5 to 1.6, and it predicted the changes between one laboratory's films no better than assuming none. In–Zn and In–Ga–Zn oxides read 0.45 to 0.75, and no oxide of Hf or Zr could be checked. Other temperatures are nearly unchecked, and the cold values can be much lower still, as Si₃N₄'s was at 100 K.", "numerical_tests": "In tests on three to fourteen oxide cells each, other k-points, a higher cutoff or HSE06 moved the value at 300 K by under 2%. Twice the atoms moved Al₂O₃'s by 2%, and SiO₂'s by −1 ± 8%. VASP's force constants, with our own sum, agreed within 3% in two cells.", "cautions": ["Some of these results are doubtful; see the notes after them."], "at_300_k_w_per_m_k": 1.16, "its_standard_error_over_the_cells": 0.04, "by_cell_at_300_k_w_per_m_k": {"1": 1.17, "2": 1.14, "3": 1.18, "4": 1.26, "5": 0.976, "6": 1.21}, "thermal_diffusivity_at_300_k_mm2_per_s": 0.595, "by_temperature_w_per_m_k": {"100 K": 0.431, "150 K": 0.687, "200 K": 0.887, "250 K": 1.04, "300 K": 1.16, "400 K": 1.32, "500 K": 1.42, "600 K": 1.48}, "notes_on_the_results": {"cautions": ["In cells 3, 4 and 6, halving or doubling the Gaussian changes the value at 100 K by 10 to 11%."]}}, "minimum_thermal_conductivity": {"method": "Cahill and Pohl's formula, for comparison, with the speeds of sound from Voigt's averages of VASP's r²SCAN+rVV10 elastic constants. For those a learned potential proposed how the ions follow a strain.", "known_error": "For about 75 oxides and nitrides, the value at 300 K was a median 1.0 times the measured one, and 0.7 to 1.6 for eight in ten. Such cells' Young's moduli average about a fifth under the measured ones, so the speeds are probably a tenth low.", "longitudinal_and_transverse_speeds_km_per_s": [8.66, 5.01], "at_300_k_w_per_m_k": 1.5, "at_high_temperature_w_per_m_k": 2.0}, "thermodynamics": {"method": "Our harmonic sums over the same r²SCAN+rVV10 modes of our DFT code, at constant volume.", "known_error": "They weren't checked against measurements. They leave out anharmonicity, expansion, the glass transition and the configurational entropy.", "heat_capacity_j_per_g_k": {"100 K": 0.19, "150 K": 0.343, "200 K": 0.485, "250 K": 0.611, "300 K": 0.719, "400 K": 0.885, "500 K": 0.999, "600 K": 1.08}, "vibrational_entropy_at_300_k_j_per_k_and_mole_of_atoms": 10.6, "zero_point_energy_mev_per_atom": 115.0}, "vibrations": {"method": "Our sums over the same harmonic r²SCAN+rVV10 modes and Allen–Feldman diffusivities of our DFT code, with the cells pooled. A participation ratio is 1 where all atoms share a mode's energy equally.", "known_error": "They weren't checked against measurements. In four cells of various glasses, VASP's wavenumbers agreed within about 5 cm⁻¹ (root mean square). So small a cell describes the lowest band poorly, and overstates a localised mode's participation ratio.", "columns": ["per cent of the modes", "their mean diffusivity in mm²/s", "per cent of the conductivity at 300 K", "their mean participation ratio at Γ", "per cent of the infrared intensity at Γ, by the Born charges of every cell"], "by_wavenumber_per_cm": {"0 to 100": [1.7, 1.573, 8.0, 0.26, 0.1], "100 to 200": [8.3, 0.835, 20.5, 0.44, 0.4], "200 to 300": [11.0, 0.732, 22.1, 0.46, 0.9], "300 to 400": [12.3, 0.638, 19.4, 0.47, 2.5], "400 to 500": [11.3, 0.519, 12.6, 0.46, 5.8], "500 to 600": [7.9, 0.46, 6.5, 0.42, 4.6], "600 to 700": [8.0, 0.364, 4.3, 0.36, 5.1], "700 to 800": [8.1, 0.267, 2.6, 0.33, 9.4], "800 to 900": [8.1, 0.213, 1.6, 0.26, 18.4], "900 to 1000": [7.3, 0.211, 1.1, 0.2, 17.8], "1000 to 1100": [6.1, 0.233, 0.7, 0.18, 13.2], "1100 to 1200": [4.7, 0.231, 0.4, 0.13, 8.3], "1200 to 1300": [2.8, 0.176, 0.1, 0.09, 5.9], "1300 to 1400": [1.5, 0.127, 0.0, 0.04, 4.2], "1400 to 1500": [0.5, 0.048, 0.0, 0.03, 1.5], "1500 to 1600": [0.1, 0.112, 0.0, 0.03, 0.2], "1600 to 1700": [0.1, 0.071, 0.0, 0.02, 0.4], "1800 to 1900": [0.2, 0.027, 0.0, 0.02, 0.9], "1900 to 2000": [0.1, 0.022, 0.0, 0.02, 0.3]}}, "dielectric_response": {"method": "Perturbation theory in r²SCAN+rVV10 by our DFT code, on a shifted 2×2×2 mesh, with the ions' part from the harmonic modes at Γ. One soft mode can dominate that part in a cell, so these are medians over every cell.", "known_error": "These weren't themselves checked against measurements. In 356 oxide cells both constants were a median 2% above those of a method in VASP, whose static constant erred by about 25% against measured oxides. That one was 1.6 to 1.8 times too high for five of nine films with much La or Zr, and only 0.4 to 0.6 of the four highest measured constants, those of Nb₂O₅, SrTa₂O₆, LaLuO₃ and a bismuth borate.", "electronic_dielectric_constant": 3.44, "static_dielectric_constant": 6.74, "mean_born_charges_e": {"B": 2.08, "N": -2.25, "O": -1.91, "Si": 3.28}}, "notes_on_the_results": {"caution": ["In these cells, as last relaxed in r²SCAN+rVV10 by our DFT code, boron has only two neighbours within 2 Å at 5 of 47 sites. The learned potential's fast quench often leaves such atoms, which a real glass needn't have. In r²SCAN+rVV10, cells with them typically have a harmonic mode at 1,800 to 2,100 cm⁻¹, which cells without them lack."]}, "run_times": ["r²SCAN+rVV10 relaxation, perturbation theory with a field and Allen–Feldman sums in our DFT code, 6 runs (97 to 102 atoms): 289 to 427 s each on 16 vCPUs (AMD EPYC)."]}